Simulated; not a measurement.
{"material": "amorphous SiO₂/largely crystalline HfO₂ with an oxide layer of 50% Mg and 50% Sr, at 10.9×10¹⁴ cations/cm²", "family": "thinner and thicker dipole layers between amorphous silica and largely crystalline hafnia", "design": {"dopant": "Mg", "codopant": "Sr", "share": 50, "cations": 12}, "added_cations_1e14_per_cm2": {"Mg": 5.44, "Sr": 5.44}, "method": "Learned potentials made this structure. NEP89 quenched the two films, and PET-MAD relaxed them, and then, with every mass set to 25 u, melted the middle of the stack at 5000 K, held it at 3200 K for 4.5 ps, cooled it to 1400 K in 9 ps and then to 100 K, and relaxed it. r²SCAN at 500 eV (PAW, Γ point, dipole correction) then relaxed it for up to 12 steps, towards 0.12 eV/Å. Atoms tagged 0 stayed where the potentials put them, and those tagged 2 moved as one body. The undoped stacks' and crystalline oxides' values were calculated beforehand in the DFT code, with the same PAW files. A threshold shift is the vacuum step of a blank, which is the same stack with a layer of HfO₂, less this stack's. The blank's layer has as many cations as this one. What HSE06 adds to the blank is taken from a blank with eight. No cell was tested for whether bonds still join the silica to the hafnia.", "check_against_measurements": "At this dose the method failed its check. With La, Al and Y, mean shifts from the blank were 0.37 V off, where predicting no shift gives 0.29, though the three came out in the measured order. From the stack with no layer, which wasn't the check's zero, they were 0.20 V off. The measured values were interpolated or scaled from other doses, and the other elements and quantities are unchecked at this one. Measured with Mg alone, in other stacks: −0.2 V (Ritzenthaler et al., ICICDT 2015) and −0.5 V (Sato et al., VLSI Symposium 2008), both at unknown doses. Measured with Sr alone, in other stacks: the most negative of five caps of unknown dose (Kirsch et al., Applied Physics Letters, 2008), whose shifts were 0.25 to 0.6 V in size (Sivasubramani et al., VLSI Symposium 2007).", "limits": "There is no silicon channel, gate metal or fixed charge, and the layer was put at the interface by hand. The potentials have no explicit long-range electrostatics. PET-MAD's energies favour large dipoles more than r²SCAN's do, so it probably exaggerates differences between layers. The slab's free faces can set its gap. The melt's height is fixed by an assumed volume for each oxide, which the added thickness mostly repeats.", "note": "This is one small glass. Its step scatters from glass to glass by 0.6 to 1.2 V, depending on the layer, so only the mean of many is a prediction. A state's shares are as the DFT code divides it among the atoms, and another division would give other shares.", "zero_of_the_shifts": "The blank only adds HfO₂ to HfO₂, which should shift nothing, yet its vacuum step lies 0.41 ± 0.05 V from that of the stack with no layer, for an unknown cause. So the zero of these shifts is unsure by about that much, and those from the blank were mostly more negative than the measured ones.", "threshold_shift_of_all_cells_V": {"mean": -1.234, "standard_error": 0.091, "cells": 128, "mean_from_the_stack_with_no_layer": -0.824}, "r2SCAN": {"vacuum_step_hafnia_less_silica_eV": -1.642, "slab_gap_eV": 3.48, "highest_filled_state_shares": {"Si": 0.04, "O": 0.96, "Hf": 0.0, "Sr": 0.01, "Mg": 0.0}, "lowest_empty_state_shares": {"Si": 0.0, "O": 0.39, "Hf": 0.61, "Sr": 0.0, "Mg": 0.0}, "threshold_shift_V": -0.92, "largest_force_left_eV_per_angstrom": 0.094, "dopants": {"Mg": {"effective_coordination_number": 3.94, "oxygen_bond_angstrom": 1.994, "share_of_its_oxygens_on_Si": 0.65, "share_of_its_oxygens_on_Hf": 0.3}, "Sr": {"effective_coordination_number": 4.86, "oxygen_bond_angstrom": 2.517, "share_of_its_oxygens_on_Si": 0.67, "share_of_its_oxygens_on_Hf": 0.33}}, "Si_O_Si_bridges": 40, "oxygens_on_one_Si": 16, "O_O_bonds": 0}, "structure_from_the_learned_potentials": {"cell_angstrom": [10.5, 10.5, 30.0], "elements": "Si O O O O O Si Si Si O O Si O O O O Si O Si O O Si Si O O O Si O O Si O O Si Si O Si O Si O O Si Si Si O O O O O Si O O O O O O O O O Si O O O Si O Si O Si O O O Si O Hf Hf Hf O O O O O O O O O O O O Hf Hf Hf O O Hf Hf Hf O Hf Hf O Hf Hf O O O O O Hf O O O Hf Hf O Hf O O O Hf O Hf O O O O O O O O Hf O O O O O O Hf Hf Hf O Hf O O O O Sr O O O O Mg Mg Sr Mg Sr O Mg Sr Mg O O O O Mg O O Sr Sr O", "tags": "111000101110100101011000000101000111100011001001010100101011011010010101222211222112211111121122212121211122111121112212211112222212212122211122111111111111111111111111", "positions_angstrom": [[9.26, 4.272, 11.396], [9.097, 5.199, 10.048], [3.838, 9.804, 9.724], [1.648, 9.165, 5.826], [3.771, 7.743, 5.448], [7.476, 1.032, 6.089], [8.932, 5.057, 14.319], [8.667, 5.42, 8.502], [2.733, 5.619, 13.828], [0.613, 0.07, 13.071], [2.562, 5.102, 12.205], [5.131, 8.196, 6.235], [7.197, 0.664, 13.28], [7.151, 5.95, 8.382], [3.136, 3.356, 7.391], [2.921, 0.707, 11.895], [9.757, 3.975, 6.479], [6.246, 6.607, 11.229], [4.71, 3.02, 7.363], [4.205, 6.311, 14.092], [1.845, 4.46, 9.513], [0.182, 9.459, 6.442], [2.316, 7.725, 6.144], [6.136, 0.165, 8.111], [9.752, 8.157, 6.104], [8.655, 4.036, 7.668], [6.038, 0.501, 6.551], [1.966, 8.953, 11.467], [9.465, 2.635, 5.674], [1.896, 4.077, 11.113], [4.958, 1.707, 6.425], [1.26, 6.576, 5.725], [10.224, 6.617, 6.289], [3.478, 8.744, 10.929], [2.517, 4.313, 14.843], [4.085, 1.779, 11.516], [9.132, 5.291, 12.68], [5.891, 5.716, 7.393], [1.317, 1.88, 8.693], [0.708, 3.971, 7.197], [5.411, 10.283, 9.509], [3.302, 3.624, 16.176], [0.189, 0.71, 8.851], [9.818, 6.382, 7.861], [7.512, 8.691, 12.341], [0.458, 9.828, 8.018], [9.933, 0.17, 5.726], [5.353, 0.968, 10.681], [9.016, 1.282, 6.442], [8.102, 3.171, 11.399], [6.062, 6.858, 6.219], [0.396, 0.356, 10.439], [9.345, 1.273, 8.063], [4.539, 5.926, 8.285], [3.54, 7.319, 10.145], [2.402, 7.455, 7.754], [1.508, 6.594, 14.141], [9.585, 5.311, 5.551], [1.407, 0.019, 11.724], [3.101, 2.96, 10.968], [4.741, 8.423, 7.806], [4.687, 8.661, 12.067], [7.458, 9.632, 13.724], [5.104, 2.772, 8.907], [6.276, 8.145, 11.433], [5.697, 9.625, 5.728], [1.774, 3.389, 8.262], [0.348, 3.698, 11.484], [5.662, 4.224, 6.793], [2.731, 4.306, 17.531], [3.788, 7.325, 8.561], [6.339, 9.095, 10.097], [4.368, 4.587, 24.112], [7.868, 9.84, 24.131], [6.118, 1.923, 23.016], [7.868, 0.808, 22.738], [2.721, 7.422, 20.897], [7.898, 10.133, 18.617], [6.119, 8.546, 24.5], [4.369, 3.334, 22.528], [7.872, 8.589, 22.545], [9.673, 1.305, 16.913], [5.95, 0.973, 16.871], [6.116, 5.735, 24.545], [6.114, 0.489, 24.552], [2.584, 2.111, 20.923], [5.966, 10.003, 20.262], [2.716, 5.994, 18.698], [4.288, 8.714, 20.362], [6.135, 6.365, 18.811], [4.871, 3.914, 15.935], [4.368, 0.807, 22.73], [9.523, 6.159, 19.213], [0.86, 3.347, 20.473], [4.367, 9.842, 24.127], [0.867, 0.808, 22.731], [0.868, 4.589, 24.118], [8.006, 3.404, 20.452], [4.37, 8.587, 22.544], [6.235, 0.975, 18.793], [7.866, 4.587, 24.116], [9.531, 7.443, 20.938], [2.618, 0.492, 24.548], [7.61, 4.943, 19.188], [7.988, 7.519, 18.823], [9.785, 4.613, 20.473], [2.619, 7.177, 23.025], [9.614, 3.295, 24.491], [9.58, 2.101, 20.861], [0.901, 2.096, 18.928], [4.214, 3.402, 20.38], [0.855, 8.675, 20.41], [9.621, 8.548, 24.501], [7.866, 8.896, 20.349], [4.773, 4.98, 19.336], [0.908, 9.996, 18.713], [7.868, 6.063, 22.732], [9.617, 1.926, 23.02], [6.087, 7.446, 20.753], [9.619, 7.178, 23.026], [2.62, 5.736, 24.546], [2.618, 9.939, 20.679], [9.626, 9.885, 20.497], [0.878, 7.031, 19.228], [2.385, 4.58, 20.238], [2.619, 3.296, 24.483], [0.863, 3.335, 22.534], [9.619, 0.491, 24.552], [2.618, 1.924, 23.014], [7.867, 3.336, 22.531], [10.098, 5.345, 17.55], [9.618, 5.736, 24.546], [0.869, 6.06, 22.732], [3.526, 9.402, 15.479], [0.868, 8.586, 22.544], [9.704, 0.774, 18.776], [0.868, 9.842, 24.127], [6.118, 7.178, 23.024], [6.117, 3.294, 24.485], [2.519, 0.775, 19.213], [6.135, 2.53, 20.805], [7.905, 2.194, 18.853], [4.369, 6.06, 22.727], [2.618, 8.548, 24.498], [10.253, 7.984, 13.227], [5.119, 2.529, 12.504], [9.925, 3.892, 14.883], [4.31, 1.95, 19.015], [7.401, 4.577, 14.735], [3.237, 8.432, 17.078], [4.104, 0.439, 16.451], [5.356, 4.574, 10.594], [0.704, 5.924, 15.936], [0.597, 1.615, 14.978], [8.837, 9.44, 14.516], [5.7, 5.546, 15.29], [8.612, 3.602, 16.927], [4.46, 8.376, 14.175], [3.791, 10.005, 18.276], [4.258, 7.462, 18.701], [9.328, 6.48, 15.018], [6.234, 6.546, 16.883], [6.921, 1.732, 11.744], [2.195, 6.835, 16.988], [6.271, 8.961, 14.606], [6.182, 2.302, 14.759], [7.854, 8.439, 16.458], [2.962, 2.018, 16.106]]}, "structure_after_r2SCAN": {"cell_angstrom": [10.5, 10.5, 30.0], "elements": "Si O O O O O Si Si Si O O Si O O O O Si O Si O O Si Si O O O Si O O Si O O Si Si O Si O Si O O Si Si Si O O O O O Si O O O O O O O O O Si O O O Si O Si O Si O O O Si O Hf Hf Hf O O O O O O O O O O O O Hf Hf Hf O O Hf Hf Hf O Hf Hf O Hf Hf O O O O O Hf O O O Hf Hf O Hf O O O Hf O Hf O O O O O O O O Hf O O O O O O Hf Hf Hf O Hf O O O O Sr O O O O Mg Mg Sr Mg Sr O Mg Sr Mg O O O O Mg O O Sr Sr O", "tags": "111000101110100101011000000101000111100011001001010100101011011010010101222211222112211111121122212121211122111121112212211112222212212122211122111111111111111111111111", "positions_angstrom": [[9.117, 4.172, 11.312], [9.081, 5.199, 10.039], [3.751, 9.746, 9.663], [1.648, 9.165, 5.826], [3.771, 7.743, 5.448], [7.476, 1.032, 6.089], [8.449, 4.956, 14.192], [8.667, 5.42, 8.502], [2.332, 5.562, 13.744], [0.439, -0.093, 13.015], [2.366, 5.056, 12.131], [5.131, 8.196, 6.235], [7.073, 0.703, 13.255], [7.151, 5.95, 8.382], [3.136, 3.356, 7.391], [2.821, 0.621, 11.922], [9.757, 3.975, 6.479], [6.167, 6.583, 11.274], [4.71, 3.02, 7.363], [3.79, 6.261, 14.05], [1.779, 4.464, 9.5], [0.182, 9.459, 6.442], [2.316, 7.725, 6.144], [6.136, 0.165, 8.111], [9.752, 8.157, 6.104], [8.655, 4.036, 7.668], [6.038, 0.501, 6.551], [1.881, 8.881, 11.41], [9.465, 2.635, 5.674], [1.734, 4.006, 11.069], [4.958, 1.707, 6.425], [1.26, 6.576, 5.725], [10.224, 6.617, 6.289], [3.396, 8.709, 10.89], [2.083, 4.227, 14.684], [3.934, 1.715, 11.453], [8.812, 5.134, 12.593], [5.891, 5.716, 7.393], [1.317, 1.88, 8.693], [0.708, 3.971, 7.197], [5.335, 10.233, 9.461], [2.724, 3.48, 16.04], [0.189, 0.71, 8.851], [9.818, 6.382, 7.861], [7.397, 8.716, 12.336], [0.458, 9.828, 8.018], [9.933, 0.17, 5.726], [5.208, 0.906, 10.642], [9.016, 1.282, 6.442], [8.013, 3.04, 11.192], [6.062, 6.858, 6.219], [0.356, 0.344, 10.429], [9.345, 1.273, 8.063], [4.539, 5.926, 8.285], [3.514, 7.27, 10.139], [2.402, 7.455, 7.754], [1.046, 6.466, 13.997], [9.585, 5.311, 5.551], [1.311, -0.076, 11.718], [2.907, 2.86, 10.924], [4.741, 8.423, 7.806], [4.595, 8.647, 12.031], [7.278, 9.668, 13.71], [5.104, 2.772, 8.907], [6.174, 8.128, 11.429], [5.697, 9.625, 5.728], [1.774, 3.389, 8.262], [0.197, 3.61, 11.434], [5.662, 4.224, 6.793], [2.108, 4.216, 17.349], [3.788, 7.325, 8.561], [6.255, 9.051, 10.075], [3.604, 4.452, 23.92], [7.104, 9.705, 23.938], [5.353, 1.788, 22.823], [7.104, 0.673, 22.545], [2.001, 7.252, 20.682], [7.152, 10.025, 18.485], [5.355, 8.41, 24.307], [3.605, 3.199, 22.335], [7.107, 8.454, 22.352], [8.882, 1.202, 16.77], [5.212, 0.845, 16.756], [5.351, 5.6, 24.352], [5.35, 0.354, 24.359], [1.815, 1.967, 20.733], [5.187, 9.861, 20.08], [2.001, 5.903, 18.552], [3.535, 8.571, 20.178], [5.426, 6.243, 18.631], [4.329, 3.695, 15.858], [3.604, 0.672, 22.538], [8.786, 6.037, 19.071], [0.116, 3.204, 20.282], [3.603, 9.706, 23.934], [0.103, 0.673, 22.538], [0.103, 4.454, 23.925], [7.252, 3.28, 20.269], [3.606, 8.452, 22.351], [5.505, 0.862, 18.651], [7.102, 4.452, 23.923], [8.775, 7.314, 20.764], [1.854, 0.356, 24.356], [6.881, 4.828, 19.023], [7.259, 7.401, 18.665], [9.043, 4.462, 20.283], [1.855, 7.042, 22.832], [8.85, 3.16, 24.298], [8.821, 1.962, 20.663], [0.154, 1.985, 18.719], [3.456, 3.262, 20.179], [0.09, 8.567, 20.224], [8.857, 8.413, 24.308], [7.103, 8.771, 20.181], [4.067, 4.864, 19.211], [0.121, 9.882, 18.551], [7.104, 5.928, 22.54], [8.853, 1.791, 22.827], [5.345, 7.31, 20.576], [8.855, 7.043, 22.833], [1.855, 5.601, 24.353], [1.868, 9.794, 20.491], [8.867, 9.756, 20.349], [0.133, 6.926, 19.067], [1.632, 4.431, 20.018], [1.855, 3.161, 24.29], [0.099, 3.2, 22.341], [8.855, 0.356, 24.359], [1.854, 1.789, 22.821], [7.103, 3.2, 22.338], [9.386, 5.306, 17.387], [8.853, 5.601, 24.353], [0.105, 5.925, 22.539], [3.128, 9.23, 15.278], [0.104, 8.451, 22.351], [8.93, 0.665, 18.628], [0.104, 9.707, 23.934], [5.354, 7.043, 22.831], [5.352, 3.158, 24.292], [1.752, 0.629, 19.016], [5.381, 2.375, 20.606], [7.158, 2.1, 18.666], [3.605, 5.925, 22.534], [1.854, 8.413, 24.305], [9.91, 7.944, 13.121], [4.955, 2.515, 12.413], [9.469, 3.871, 14.865], [3.545, 1.8, 18.838], [6.914, 4.44, 14.561], [2.661, 8.245, 16.824], [3.395, 0.318, 16.294], [5.14, 4.602, 10.599], [0.12, 5.713, 15.76], [-0.16, 1.383, 14.868], [8.63, 9.451, 14.546], [5.173, 5.316, 15.175], [7.983, 3.516, 16.792], [4.245, 8.289, 14.093], [2.968, 9.855, 18.051], [3.574, 7.339, 18.495], [8.78, 6.418, 14.837], [5.626, 6.41, 16.703], [6.766, 1.728, 11.68], [1.49, 6.736, 16.844], [6.024, 9.016, 14.51], [5.676, 2.059, 14.719], [7.484, 8.096, 16.267], [2.272, 1.904, 15.948]]}, "run_times": ["melt and quench of 2 cells with the learned potential PET-MAD, 64 runs (168 atoms): 3,238 to 5,884 s each on 4 vCPUs (AMD EPYC, Intel Xeon).", "r²SCAN relaxation, 128 runs (168 atoms): 125 to 979 s each on 16 vCPUs (AMD EPYC, Intel Xeon).", "HSE06 single point, 4 runs (168 atoms): 448 to 914 s each on 16 vCPUs (AMD EPYC, Intel Xeon)."]}